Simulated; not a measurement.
{"formula": "Sr2CuAg2", "space_group": "C2/m", "property": "relaxed structure and formation energy", "method": {"name": "r²SCAN", "program": "dft", "known_error": "On alloys and other crystals with few anions or none in our tests, it missed measured formation enthalpies by 0.05 eV per atom and volumes by 1.5% on average. Its competing phases and elements may have used any of our builds. Put on one zero, their energies agreed within 0.13 meV per atom in nine of ten, but about one magnetic run in fifty ended in another state."}, "notes": ["A learned potential took the relaxation's first steps, and DFT finished it. No distortion of lower symmetry was looked for, except any that an order of spins or orbitals brings, so the crystal may be unstable against one.", "The hull is built from a list of measured and predicted phases of these elements, in the same method. Most of those were relaxed by a learned potential and then loosely by DFT, which in a few left the potential's cell as it was.", "In our tests the cohesive energies of 22 transition metals missed by 0.4 eV per atom on average, and a compound carries its elements' errors in proportion.", "The states at the Fermi level are averaged over about 0.1 eV.", "A label such as Sr1 counts that element's sites, in the structure's order.", "The formation energy is relative to fcc Sr (ferromagnetic in r²SCAN, unlike the real metal; the moments lower that metal by about 8 meV per Sr atom), fcc Cu and fcc Ag.", "Our list of phases has no other structure of this formula, so none was compared."], "structure": {"cell": {"a": 11.578, "b": 4.469, "c": 11.877, "beta": 117.23}, "sites": [["Sr", "4i", 0.0884, 0, 0.3887], ["Sr", "4i", 0.3062, 0, 0.8578], ["Cu", "4i", 0.4166, 0, 0.1786], ["Ag", "4i", 0.0515, 0, 0.9152], ["Ag", "4i", 0.3785, 0, 0.3814]], "relaxed_in": "r²SCAN", "before_relaxation": {"source": "a calculated one from the Alexandria database", "space_group": "C2/m", "cell": {"a": 11.668, "b": 4.516, "c": 12.029, "beta": 117.57}, "sites": [["Sr", "4i", 0.0866, 0, 0.3883], ["Sr", "4i", 0.3076, 0, 0.8572], ["Cu", "4i", 0.4139, 0, 0.1787], ["Ag", "4i", 0.0531, 0, 0.9162], ["Ag", "4i", 0.375, 0, 0.3819]]}}, "values": {"formation_energy_eV_per_atom": -0.193, "energy_above_hull_meV_per_atom": 41, "cohesive_energy_eV_per_atom": 2.84, "band_gap_eV": 0.0, "states_at_fermi_level_per_eV_per_atom": 0.48, "unenhanced_sommerfeld_coefficient_mJ_per_K2_per_mol_of_atoms": 1.14, "density_g_per_cm3": 5.53, "volume_Å3_per_atom": 27.32, "magnetic_order": "none", "dimensions_of_bonding": 3, "is_polar": false, "nearest_neighbours_Å": {"Cu–Ag": 2.6, "Sr–Ag": 3.21, "Sr–Cu": 3.26}, "neighbours": {"Sr1": "6 Ag at 3.21 to 3.41 Å, 2 Cu at 3.26 Å and 4 Sr (1 at 4.02, 2 at 4.12 and 1 at 4.15 Å)", "Sr2": "4 Cu (2 at 3.29, 1 at 3.42 and 1 at 3.43 Å) and 7 Ag at 3.30 to 3.48 Å", "Cu": "3 Ag (2 at 2.60 and 1 at 2.64 Å) and 6 Sr at 3.26 to 3.43 Å", "Ag1": "2 Cu at 2.60 Å, 1 Ag at 2.77 Å and 6 Sr at 3.21 to 3.43 Å", "Ag2": "1 Cu at 2.64 Å, 1 Ag at 2.93 Å and 7 Sr at 3.27 to 3.48 Å"}, "lowest_mixture_of_other_formulas": [{"formula": "SrAg", "space_group": "Pnma", "share_of_atoms": 0.739, "formation_energy_eV_per_atom": -0.289, "structure_is_from": "the Materials Project"}, {"formula": "SrCu13", "space_group": "Fm-3c", "share_of_atoms": 0.215, "formation_energy_eV_per_atom": -0.031, "structure_is_by_analogy": true}, {"formula": "SrAg2", "space_group": "Imma", "share_of_atoms": 0.046, "formation_energy_eV_per_atom": -0.287, "structure_is_from": "the Materials Project"}], "energy_above_that_mixture_meV_per_atom": 41}, "notes_on_the_results": {"notes": ["No lower state came from starting with parallel or opposed spins."]}, "run_times": {"relaxation_and_ground_state": ["The learned potential PET-MAD, first guess at the structure, which DFT may not use (10 atoms): 12 s on 4 vCPUs (AMD EPYC).", "r²SCAN single point, 4 runs (10 atoms): from 11 s (135 k-points, light settings) to 23 s (40 k-points, spin-polarised) on 4 vCPUs (AMD EPYC), summing to 66 s.", "r²SCAN single point, 9 runs: from 8 s (10 atoms, 135 k-points, spin-polarised, light settings) to 35 s (20 atoms, 72 k-points, spin-polarised, light settings) on 16 vCPUs (AMD EPYC), summing to 2.5 min.", "r²SCAN relaxation (10 atoms, 180 k-points, 4 steps): 14 s on 16 vCPUs (AMD EPYC).", "r²SCAN single point with band energies (10 atoms, 200 k-points, bands at 278 k-points): 31 s on 16 vCPUs (AMD EPYC).", "Together these used 56 vCPU-minutes."]}}